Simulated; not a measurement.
{"formula": "BaPd2F11", "space_group": "I4/mcm", "property": "magnetic moments under pressure", "method": {"name": "r²SCAN, from cells of slightly less and more volume with the shape and atoms relaxed, at 0 K", "program": "dft", "known_error": "In our tests of r²SCAN on three strongly magnetic metals, the net moment's fall with pressure was within 12% of the measured one in two of them, but three times too small in YFe₂, and in 29 crystals whose d ln m/d ln V was 1 or more, another meta-GGA found no magnetic order in half, and typically differed by a factor of two in the rest."}, "notes": ["The remaining notes are on the crystal's structure and ground state.", "Without a U, r²SCAN can turn an insulating oxide or halide with moments into a metal.", "r²SCAN can give a metal moments that are too large, or that the real one lacks, and can choose the wrong order."], "caution": "The crystal's structure or ground state is in some doubt; see the notes after the results.", "structure": {"cell": {"a": 9.135, "c": 11.12}, "sites": [["Ba", "4a", 0, 0, 0.25], ["Pd", "8h", 0.1538, 0.6538, 0], ["F", "4d", 0, 0.5, 0], ["F", "8h", 0.2956, 0.7956, 0], ["F", "32m", 0.0519, 0.2411, 0.3794]], "relaxed_in": "r²SCAN", "starting_structure": "a calculated one from the Alexandria database"}, "values": {"log_moment_slope_with_log_volume": 0.0, "hydrostatic_bulk_modulus_GPa": 39.3}, "ground_state": {"method": "r²SCAN", "program": "dft", "energy_above_hull_meV_per_atom": 40, "magnetic_order": "ferromagnetic", "kind_of_order_is_decided_in_this_method": false}, "notes_on_the_results": {"notes": ["With 2% less and more volume (steps of 0.02 in ln V), and the shape and atoms relaxed, in the same magnetic order, the pressure changes by +0.82 and −0.75 GPa, which is a bulk modulus of 39.3 GPa. Each 1% of volume changes a by 0.18% and c by 0.64%.", "The integral of the spin density's size, which is 0.07 μB per atom, changes by −0.01% when squeezed and by +0.01% when stretched, so d ln m/d ln V is 0.00. The net moment doesn't change.", "The remaining notes are on the crystal's structure and ground state.", "The magnetic order is undecided, since the lowest states are too close to rank with confidence.", "The ground state's Fermi level lies about 0.1 eV below a gap of about 1.7 eV, with 2 holes between them for every 28 atoms."]}, "run_times": {"this_property": ["r²SCAN relaxation in a fixed cell, 7 runs (28 atoms, 192 k-points, spin-polarised): from 19 s (1 step) to 63 s (4 steps) on 16 vCPUs (AMD EPYC), summing to 4.8 min."]}}